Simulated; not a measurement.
{"formula": "LiBa3RuIrO9", "space_group": "P6_3mc", "property": "electric field gradients and quadrupole couplings", "method": {"name": "r²SCAN", "program": "dft", "known_error": "These runs use the DFT code's usual PAW data, as the ground state did."}, "notes": ["The gradients are for atoms at rest. Vzz is the tensor's principal value of largest size. A coupling is the size of eQVzz/h, for the isotope's tabulated quadrupole moment Q (Stone, IAEA, INDC(NDS)-0833, 2021). A site's number counts its element's sites in the structure's order.", "Spin–orbit coupling is left out, which can move the gradients at and beside Ir. In our tests it moved some heavy elements' by next to nothing, and Bi's in Bi₂Se₃ by over half.", "The gradients are those of the magnetic state, whose order, uneven filling of the orbitals or slight distortion can give a site a gradient or an asymmetry that the structure's symmetry forbids. Where it makes a site's atoms differ, the largest is given. An NQR line leaves out the hyperfine field of that order, which would split it.", "The remaining notes are on the crystal's structure and ground state.", "The magnetic orders were compared without spin–orbit coupling, which is strong on Ru and Ir, and can change which is lowest.", "r²SCAN can choose the wrong magnetic order, or give one to a crystal that really has none."], "caution": "The crystal's structure or ground state is in some doubt; see the notes after the results.", "structure": {"cell": {"a": 5.793, "c": 14.239}, "sites": [["Li", "2a", 0, 0, 0], ["Ba", "2a", 0, 0, 0.2539], ["Ba", "2b", "1/3", "2/3", 0.0889], ["Ba", "2b", "1/3", "2/3", 0.4143], ["Ru", "2b", "1/3", "2/3", 0.8509], ["Ir", "2b", "1/3", "2/3", 0.6565], ["O", "6c", 0.1744, 0.8256, 0.5867], ["O", "6c", 0.1738, 0.8262, 0.9175], ["O", "6c", 0.4831, 0.5169, 0.7504]], "relaxed_in": "r²SCAN", "starting_structure": "a calculated one from the Materials Project"}, "values": {"sites": {"Li": {"Vzz_1e21_V_per_m2": 0.023, "asymmetry": 0.0, "isotope": "7Li", "quadrupole_coupling_size_MHz": 0.023, "highest_NQR_line_MHz": 0.011}, "Ba1": {"Vzz_1e21_V_per_m2": 0.84, "asymmetry": 0.0, "isotope": "137Ba", "quadrupole_coupling_size_MHz": 4.78, "highest_NQR_line_MHz": 2.39}, "Ba2": {"Vzz_1e21_V_per_m2": 1.67, "asymmetry": 0.0, "isotope": "137Ba", "quadrupole_coupling_size_MHz": 9.5, "highest_NQR_line_MHz": 4.75}, "Ba3": {"Vzz_1e21_V_per_m2": 5.15, "asymmetry": 0.0, "isotope": "137Ba", "quadrupole_coupling_size_MHz": 29.4, "highest_NQR_line_MHz": 14.7}, "Ru": {"Vzz_1e21_V_per_m2": -1.92, "asymmetry": 0.0, "isotope": "101Ru", "quadrupole_coupling_size_MHz": 21.4, "highest_NQR_line_MHz": 6.41}, "Ir": {"Vzz_1e21_V_per_m2": -1.08, "asymmetry": 0.0, "Vzz_axis": "along c", "isotope": "191Ir", "quadrupole_coupling_size_MHz": 21.3, "highest_NQR_line_MHz": 10.6}, "O1": {"Vzz_1e21_V_per_m2": 7.19, "asymmetry": 0.04, "isotope": "17O", "quadrupole_coupling_size_MHz": 4.45, "highest_NQR_line_MHz": 1.33}, "O2": {"Vzz_1e21_V_per_m2": 6.04, "asymmetry": 0.07, "isotope": "17O", "quadrupole_coupling_size_MHz": 3.74, "highest_NQR_line_MHz": 1.12}, "O3": {"Vzz_1e21_V_per_m2": -6.77, "asymmetry": 0.61, "isotope": "17O", "quadrupole_coupling_size_MHz": 4.19, "highest_NQR_line_MHz": 1.18}}}, "ground_state": {"method": "r²SCAN", "program": "dft", "energy_above_hull_meV_per_atom": 0, "magnetic_order": "ferrimagnetic"}, "notes_on_the_results": {"notes": ["By Löwdin's projections in the DFT code, Ir's d orbitals hold 6.65 electrons, and dxy + dx²−y² − (dxz + dyz)/2 − dz² is +0.02, with z along the axis of Vzz. These counts move charge from anions to cations, so they compare only between sites with like neighbours, and to about 0.03 electron. A positive imbalance makes Vzz more positive, but uneven p orbitals, which aren't counted, often outweigh it.", "The gradient at Ir is less sure than the known error says.", "The gradient at Ir or Ru depends on how its open d shell is filled, which spin–orbit coupling, left out here, can change. In our tests on four salts of Fe with nearly degenerate d orbitals, the splittings were mostly 1.6 to 3 times too large.", "The remaining notes are on the crystal's structure and ground state.", "Without a U, the gap in r²SCAN of a compound with moments on an open d shell can be several times too narrow."]}, "run_times": {"this_property": ["r²SCAN single point with electric field gradients (30 atoms, 147 k-points, spin-polarised): 2.6 min on 4 vCPUs (Intel Xeon).", "r²SCAN single point (30 atoms, 147 k-points, spin-polarised): 56 s on 16 vCPUs (Intel Xeon).", "Together these used 25 vCPU-minutes."]}}